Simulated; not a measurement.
{"formula": "Tm6BiO12", "space_group": "R-3", "property": "relaxed structure and formation energy", "method": {"name": "r²SCAN", "program": "our DFT code", "known_error": "On compounds of trivalent lanthanides with 4f in the core in our tests, it missed measured volumes by 1.5% and five formation enthalpies by 0.1 eV per atom on average. Its competing phases and elements may have used any of our builds. Put on one zero, their energies agreed within 0.13 meV per atom in nine of ten, but about one magnetic run in fifty ended in another state."}, "notes": ["A learned potential took the relaxation's first steps, and DFT finished it. No distortion of lower symmetry was looked for, except any that an order of spins or orbitals brings, so the crystal may be unstable against one.", "The hull is built from a list of measured and predicted phases of these elements, in the same method. Most of those were relaxed by a learned potential and then loosely by DFT, which in a few left the potential's cell as it was.", "The states at the Fermi level are averaged over about 0.1 eV.", "A label such as O1 counts that element's sites, in the structure's order.", "Our list of phases has no other structure of this formula, so none was compared.", "Tm is calculated as trivalent, with its 4f electrons held in the core, so their moment and levels are left out. Its PAW file is pslibrary's, regenerated with an added f projector that was set by agreement with VASP.", "Holding 4f in the core leaves false steps in formation energy from one lanthanide to the next. In our tests against measurement, and relative to La₂O₃, the sesquioxides in plain r²SCAN are bound too weakly by 0.4 eV for each Pr, 0.25 for Nd and 0.1 for Sm, and too strongly by up to 0.1 for Tb to Er and 0.2 for Tm. Gd's and Lu's, with 4f in the valence, are 0.15 and 0.2 too weak on that scale. The steps are smaller in alloys. The energy above the hull mostly cancels these steps. A frozen 4f shell overstates the lanthanides' contraction.", "Its values with spin–orbit coupling are our DFT code's without it, plus the changes that VASP finds in r²SCAN, since our DFT code can't add it with our PAW files that hold 4f electrons in the core.", "r²SCAN can give a metal moments that are too large, or that the real one lacks, and can choose the wrong order."], "caution": "Some of these results are doubtful; see the notes after them.", "values": {"formation_energy_eV_per_atom": -3.348, "energy_above_hull_meV_per_atom": 15, "band_gap_eV": 0.0, "states_at_fermi_level_per_eV_per_atom": 0.42, "unenhanced_sommerfeld_coefficient_mJ_per_K2_per_mol_of_atoms": 0.98, "density_g_per_cm3": 9.36, "volume_Å3_per_atom": 13.21, "magnetic_order_without_4f_moments": "ferromagnetic", "kind_of_order_is_decided_in_this_method": true, "net_moment_without_4f_moments_μB_per_formula_unit": 1.0, "formation_energy_with_spin_orbit_eV_per_atom": -3.317, "band_gap_with_spin_orbit_eV": 0.0, "states_at_fermi_level_with_spin_orbit_per_eV_per_atom": 0.42, "dimensions_of_bonding": 3, "is_polar": false, "nearest_neighbours_Å": {"Bi–O": 2.1, "Tm–O": 2.18}, "neighbours": {"Tm": "7 O at 2.18 to 2.55 Å", "Bi": "6 O at 2.10 Å [BiO₆ octahedron, angles 82 to 98°]", "O1": "4 Tm (1 at 2.18, 2 at 2.25 and 1 at 2.30 Å)", "O2": "1 Bi at 2.10 Å and 3 Tm (1 at 2.25, 1 at 2.28 and 1 at 2.55 Å)"}, "shortest_distances_of_other_pairs_Å": {"Tm–Tm": 3.54, "Tm–Bi": 3.56}, "lowest_mixture_of_other_formulas": [{"formula": "Tm3BiO7", "space_group": "P-1", "share_of_atoms": 0.579, "formation_energy_eV_per_atom": -3.069, "structure_is_by_analogy": true}, {"formula": "Tm2O3", "space_group": "Ia-3", "share_of_atoms": 0.395, "formation_energy_eV_per_atom": -4.015, "structure_is_from": "the Materials Project"}, {"formula": "O2", "space_group": "C2/m", "share_of_atoms": 0.026, "formation_energy_eV_per_atom": -0.028, "structure_is_from": "the Materials Project"}], "energy_above_that_mixture_meV_per_atom": 15}, "structure": {"cell": {"a": 9.748, "c": 9.153}, "sites": [["Tm", "18f", 0.0447, 0.2565, 0.6475], ["Bi", "3a", 0, 0, 0], ["O", "18f", 0.0343, 0.2198, 0.3981], ["O", "18f", 0.0402, 0.2042, 0.8875]], "relaxed_in": "r²SCAN", "before_relaxation": {"source": "a calculated one from the Alexandria database", "space_group": "R-3", "cell": {"a": 9.851, "c": 9.253}, "sites": [["Tm", "18f", 0.0442, 0.256, 0.6473], ["Bi", "3a", 0, 0, 0], ["O", "18f", 0.0341, 0.2194, 0.398], ["O", "18f", 0.0398, 0.2059, 0.8872]]}}, "notes_on_the_results": {"notes": ["The values with spin–orbit coupling rest on a further run, with no atom moved and the spins started along c. All the others leave it out. In our tests on four compounds of Pb, formation energies lay 0.12 eV per atom below measured enthalpies on average without the coupling, and 0.03 below with it. The coupling's change in the states at the Fermi level is from a coarse mesh of k-points, which in our tests left it up to 0.06 per eV per atom off.", "Through its 7 O, Tm shares edges with 8 Tm and 1 Bi, and corners with 2 Tm and 1 Bi. Through its 6 O, Bi shares edges with 6 Tm, and corners with 6 Tm.", "The formation energy is relative to hcp Tm (taken without spin, though weak 5d moments would lower that metal by about 25 meV per atom in r²SCAN with 4f frozen), rhombohedral Bi and O₂ molecules.", "The relaxed crystal is itself among the listed phases, one from Alexandria.", "Its Fermi level lies about 0.1 eV below a gap of about 2.5 eV, with 1 hole between them for every 19 atoms. The crystal's carriers and moments are those of holes in its anions' p bands. A functional without exact exchange spreads such holes too far, and so can a hybrid on the same symmetric structure. A real crystal would probably trap them, on single anions or in bonds between two, and not be a magnetic metal."]}, "run_times": {"relaxation_and_ground_state": ["The learned potential PET-OMat, first guess at the structure, which DFT may not use (19 atoms): 10 s on 4 vCPUs (AMD EPYC).", "Our DFT code, r²SCAN single point, 2 runs (19 atoms): 9 s (5×5×5 k-mesh, light settings) and 13 s (54 k-points, spin-polarised) on 4 vCPUs (Intel Xeon).", "Our DFT code, r²SCAN single point, 9 runs: from 5 s (19 atoms, 128 k-points, spin-polarised, light settings) to 33 s (19 atoms, 5×5×5 k-mesh, spin-polarised, light settings) on 16 vCPUs, summing to 2.9 min.", "Our DFT code, r²SCAN relaxation (19 atoms, 160 k-points, spin-polarised, 5 steps): 22 s on 16 vCPUs (Intel Xeon).", "Our DFT code, r²SCAN single point with band energies, 2 runs (19 atoms, 325 k-points, spin-polarised): 50 s (bands at 172 k-points) and 66 s (bands at 12 k-points) on 16 vCPUs (Intel Xeon)."]}}